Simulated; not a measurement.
{"formula": "Mg5ZrPd4", "space_group": "P4/mmm", "property": "magnetic ground state among collinear orders", "method": {"name": "r²SCAN", "program": "dft", "known_error": "On metals with no moment on V to Ni or in an f shell in our tests, it told rightly whether a magnet has a net moment or is an antiferromagnet in 4 of 7, gave moments to 7 of 18 that have no magnetic order, and made weak magnets' moments several times too large. Its competing phases and elements may have used any of our builds. Put on one zero, their energies agreed within 0.13 meV per atom in nine of ten, but about one magnetic run in fifty ended in another state."}, "notes": ["The moments are spins alone, and a site's is that within a sphere whose radius is about 0.4 of its atom's shortest bond."], "caution": "Some of these results are doubtful; see the notes after them.", "values": {"magnetic_order": "antiferromagnetic", "kind_of_order_is_decided_in_this_method": true, "net_moment_μB_per_formula_unit": 0.0, "site_moments_μB": {"Zr": [0.48, -0.48]}, "list_of_orders": [{"order": "the ground state's order (spins opposed in 1/4 of the Zr–Zr pairs at 3.11 Å and none at 17.63 Å)", "energy_meV_per_magnetic_atom": -2.6}, {"order": "spins opposed in none of the Zr–Zr pairs at 3.11 Å and all at 17.63 Å", "energy_meV_per_magnetic_atom": -2.5}, {"order": "parallel spins", "energy_meV_per_magnetic_atom": 0}, {"order": "spins opposed in half of the Zr–Zr pairs at 3.11 Å and all at 17.63 Å (0.3 μB on Zr)", "energy_meV_per_magnetic_atom": 17.5}]}, "structure": {"cell": {"a": 3.11, "c": 17.632}, "sites": [["Mg", "1a", 0, 0, 0], ["Mg", "2g", 0, 0, 0.1847], ["Mg", "2g", 0, 0, 0.3677], ["Zr", "1d", 0.5, 0.5, 0.5], ["Pd", "2h", 0.5, 0.5, 0.0925], ["Pd", "2h", 0.5, 0.5, 0.2763]], "relaxed_in": "r²SCAN", "starting_structure": "a calculated one from the Alexandria database"}, "ground_state": {"method": "r²SCAN", "program": "dft", "energy_above_hull_meV_per_atom": 46}, "notes_on_the_results": {"notes": ["By their coarse meshes of k-points, the list's energies can be several meV off.", "Spins are opposed in 1/4 of the Zr–Zr pairs at 3.11 Å and in half at 4.40 Å. The spins form (100) layers 3.1 Å apart, two up and two down. DFT often gives a metal weak moments that the real one lacks, so this one's may not be real.", "This is the lowest state found from 15 collinear starts. The list's distances and energies, per Zr, are from rougher runs with fewer k-points, on one structure close to the final one. With the two compared states relaxed and with the full k-points, this state lies 6.3 meV per Zr below parallel spins.", "In its magnetic order, a distortion strains the crystal by up to 0.6% and shifts atoms by up to 0.03 Å, which is averaged out in the structure that is given."]}}